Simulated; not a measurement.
{"material": "amorphous SiO₂/largely crystalline HfO₂ with an oxide layer of 75% P and 25% In", "family": "dipole layers between amorphous silica and largely crystalline hafnia", "design": {"dopant": "P", "codopant": "In", "share": 25}, "added_cations_1e14_per_cm2": {"In": 1.81, "P": 5.44}, "method": "Learned potentials made this structure. NEP89 quenched the two films, and PET-MAD relaxed them, and then, with every mass set to 25 u, melted the middle of the stack at 5000 K, held it at 3200 K for 4.5 ps, cooled it to 1400 K in 9 ps and then to 100 K, and relaxed it. r²SCAN at 500 eV (PAW, Γ point, dipole correction) then relaxed it for up to 12 steps, towards 0.12 eV/Å. Atoms tagged 0 stayed where the potentials put them, and those tagged 2 moved as one body. The undoped stacks' and crystalline oxides' values were calculated beforehand in the DFT code, with the same PAW files. A threshold shift is the vacuum step of a blank, which is the same stack with a layer of HfO₂, less this stack's. In trials with P alone, no chain of bonds joined the silica to the hafnia in 3 of 16 cells. The shift of such a cell is that of two separate faces with the oxide between them, and not of a bonded gate stack.", "check_against_measurements": "This method missed its check: for six elements, differences between mean shifts were 0.32 V off, where 0.25 was allowed and predicting no change gives 0.44. That supports a large change's direction, and not its size. The other quantities are unchecked. No measured shift was compared for In. No measured shift was compared for P.", "limits": "There is no silicon channel, gate metal or fixed charge, and the layer was put at the interface by hand. The potentials have no explicit long-range electrostatics. PET-MAD's energies favour large dipoles more than r²SCAN's do, so it probably exaggerates differences between layers. The slab's free faces can set its gap. The melt's height is fixed by an assumed volume for each oxide, which the added thickness mostly repeats.", "note": "This is one small glass. Its step scatters from glass to glass by 0.6 to 1.2 V, depending on the layer, so only the mean of many is a prediction. A state's shares are as the DFT code divides it among the atoms, and another division would give other shares.", "zero_of_the_shifts": "The blank only adds HfO₂ to HfO₂, which should shift nothing, yet its vacuum step lies 0.26 ± 0.05 V from that of the stack with no layer, for an unknown cause. So the zero of these shifts is unsure by about that much, and those from the blank were mostly more negative than the measured ones.", "threshold_shift_of_all_cells_V": {"mean": -0.354, "standard_error": 0.098, "cells": 124, "mean_from_the_stack_with_no_layer": -0.081}, "r2SCAN": {"vacuum_step_hafnia_less_silica_eV": -2.659, "slab_gap_eV": 3.535, "highest_filled_state_shares": {"Si": 0.0, "O": 0.95, "Hf": 0.0, "P": 0.04, "In": 0.0}, "lowest_empty_state_shares": {"Si": 0.0, "O": 0.41, "Hf": 0.58, "P": 0.0, "In": 0.01}, "threshold_shift_V": 1.185, "largest_force_left_eV_per_angstrom": 0.086, "dopants": {"In": {"effective_coordination_number": 4.23, "oxygen_bond_angstrom": 2.081, "share_of_its_oxygens_on_Si": 0.11, "share_of_its_oxygens_on_Hf": 0.44}, "P": {"effective_coordination_number": 3.7, "oxygen_bond_angstrom": 1.532, "share_of_its_oxygens_on_Si": 0.05, "share_of_its_oxygens_on_Hf": 0.52}}, "Si_O_Si_bridges": 47, "oxygens_on_one_Si": 2, "O_O_bonds": 0}, "structure_from_the_learned_potentials": {"cell_angstrom": [10.5, 10.5, 30.0], "elements": "Si Si O O O O O Si O O Si O O O Si O O O Si O O Si Si O O O O Si O O O O Si O Si O Si O Si O O O O O Si O Si Si Si O O Si Si O O O O O O Si O O O O O Si O Si Si O Si O O O O Hf O Hf Hf Hf O O O O O O Hf Hf Hf O O O Hf Hf Hf O O O O O Hf O O O O Hf Hf O O Hf O Hf O O O Hf Hf O O O Hf Hf O O Hf O Hf Hf O Hf O Hf O O O O O O O O O O O O P O O In O P P P O P O O O O O O O O O O O In P O O O", "tags": "00011101010000001100100100011011000111101101111110000000010110110001011022212212211211211212211211212222111122221212121212111122212211111111222211111111111111111111111111", "positions_angstrom": [[7.484, 8.54, 6.179], [7.099, 0.85, 6.168], [1.597, 6.34, 5.837], [5.491, 0.59, 11.863], [5.429, 4.449, 12.124], [8.302, 0.38, 11.477], [4.735, 9.194, 8.846], [1.885, 9.174, 11.596], [6.748, 2.186, 5.301], [0.436, 9.927, 11.402], [2.865, 2.581, 6.304], [6.34, 3.605, 7.412], [8.898, 7.745, 6.226], [1.711, 3.65, 5.867], [1.023, 4.974, 6.478], [5.766, 0.5, 7.067], [2.813, 5.147, 12.259], [8.077, 4.728, 11.994], [5.43, 6.338, 5.942], [4.28, 2.982, 5.664], [6.944, 2.568, 10.961], [6.027, 9.98, 8.318], [9.657, 0.68, 7.998], [9.932, 2.931, 11.497], [5.428, 6.012, 7.558], [2.886, 7.628, 7.794], [1.308, 4.886, 8.08], [3.895, 4.007, 11.802], [1.378, 6.274, 10.333], [9.919, 5.189, 6.286], [6.646, 0.334, 9.523], [0.174, 5.402, 12.489], [6.574, 5.019, 8.194], [10.076, 2.051, 8.792], [5.82, 3.424, 5.871], [1.553, 2.915, 10.085], [6.84, 0.958, 11.001], [3.625, 2.483, 12.393], [1.546, 6.14, 11.943], [6.456, 7.503, 5.513], [3.591, 1.236, 10.122], [9.936, 4.607, 9.649], [7.07, 8.876, 7.727], [1.734, 7.718, 12.391], [6.759, 4.156, 11.233], [6.57, 4.864, 9.783], [9.549, 4.205, 12.448], [3.902, 0.996, 11.721], [9.396, 9.806, 10.815], [3.097, 2.569, 7.903], [2.08, 8.963, 5.707], [1.762, 10.338, 6.538], [2.645, 7.499, 6.189], [8.332, 1.097, 7.187], [2.472, 10.2, 7.982], [7.482, 9.965, 5.367], [10.321, 6.966, 8.237], [2.51, 8.763, 10.16], [4.007, 6.961, 5.5], [0.474, 5.761, 9.14], [2.919, 10.289, 12.236], [2.395, 1.121, 5.783], [9.473, 10.069, 9.192], [3.879, 3.847, 10.16], [0.201, 0.15, 6.867], [9.241, 6.435, 7.116], [7.943, 5.784, 7.807], [10.466, 3.08, 9.97], [3.154, 8.936, 8.715], [8.846, 8.385, 11.354], [3.025, 2.633, 9.5], [5.884, 4.93, 5.215], [5.597, 4.169, 22.769], [5.599, 7.67, 22.762], [8.124, 0.676, 22.963], [0.329, 7.719, 20.652], [8.121, 7.674, 22.96], [4.34, 0.669, 24.346], [2.917, 2.334, 18.677], [9.59, 4.172, 24.358], [2.87, 7.666, 22.953], [3.755, 4.667, 15.529], [5.66, 5.85, 16.84], [0.35, 0.682, 22.765], [6.958, 1.991, 17.679], [9.326, 4.156, 19.07], [4.342, 4.167, 24.351], [7.592, 6.092, 15.966], [2.706, 5.704, 19.321], [5.63, 2.421, 24.726], [9.342, 8.622, 19.778], [0.346, 4.17, 22.775], [9.59, 7.673, 24.347], [8.094, 8.704, 18.22], [8.032, 5.828, 19.511], [3.191, 2.415, 24.781], [5.875, 0.191, 16.274], [9.583, 1.074, 18.797], [0.382, 9.424, 24.709], [4.702, 1.101, 18.377], [1.759, 9.42, 23.242], [0.348, 7.668, 22.764], [2.874, 0.672, 22.956], [3.192, 9.417, 24.767], [1.605, 5.947, 21.049], [0.37, 0.841, 20.561], [5.484, 4.09, 20.663], [6.779, 5.887, 21.195], [8.441, 5.928, 24.779], [9.594, 0.673, 24.349], [5.601, 0.68, 22.767], [1.754, 2.42, 23.255], [1.183, 9.475, 21.13], [5.63, 9.42, 24.714], [6.811, 4.229, 19.195], [7.006, 5.922, 23.251], [8.206, 2.529, 19.317], [8.122, 4.173, 22.972], [1.485, 2.429, 21.176], [3.192, 5.922, 24.777], [5.479, 7.806, 20.719], [7.009, 9.424, 23.25], [1.571, 7.466, 18.86], [8.514, 6.731, 17.75], [5.385, 0.484, 20.621], [6.804, 2.282, 20.932], [4.339, 7.667, 24.341], [1.754, 5.917, 23.254], [8.443, 9.423, 24.778], [0.179, 4.098, 20.671], [0.381, 5.924, 24.726], [7.006, 2.423, 23.257], [4.357, 5.926, 20.385], [4.277, 2.521, 20.443], [9.493, 2.429, 20.935], [4.271, 9.373, 20.479], [9.604, 5.992, 20.755], [6.724, 7.53, 19.235], [6.699, 9.486, 21.193], [4.938, 8.736, 14.899], [8.442, 2.422, 24.785], [5.63, 5.921, 24.718], [0.382, 2.419, 24.728], [2.871, 4.168, 22.969], [9.03, 3.832, 15.418], [3.117, 9.13, 17.588], [10.149, 8.508, 14.532], [8.395, 8.39, 13.319], [6.668, 10.282, 18.7], [4.317, 5.176, 16.76], [6.195, 9.285, 15.389], [6.041, 0.795, 17.673], [7.256, 9.785, 14.398], [2.305, 7.935, 17.487], [7.497, 4.059, 15.51], [1.686, 0.862, 19.077], [9.545, 5.217, 15.828], [1.181, 7.902, 16.388], [4.031, 4.412, 18.111], [1.678, 4.035, 19.226], [3.105, 6.534, 17.369], [6.929, 8.406, 16.47], [0.875, 10.375, 15.749], [9.584, 9.204, 16.925], [9.485, 2.664, 16.268], [0.412, 1.384, 17.103], [0.146, 9.053, 15.83], [7.624, 6.796, 14.229], [2.155, 2.418, 16.953], [9.454, 3.522, 13.938]]}, "structure_after_r2SCAN": {"cell_angstrom": [10.5, 10.5, 30.0], "elements": "Si Si O O O O O Si O O Si O O O Si O O O Si O O Si Si O O O O Si O O O O Si O Si O Si O Si O O O O O Si O Si Si Si O O Si Si O O O O O O Si O O O O O Si O Si Si O Si O O O O Hf O Hf Hf Hf O O O O O O Hf Hf Hf O O O Hf Hf Hf O O O O O Hf O O O O Hf Hf O O Hf O Hf O O O Hf Hf O O O Hf Hf O O Hf O Hf Hf O Hf O Hf O O O O O O O O O O O O P O O In O P P P O P O O O O O O O O O O O In P O O O", "tags": "00011101010000001100100100011011000111101101111110000000010110110001011022212212211211211212211211212222111122221212121212111122212211111111222211111111111111111111111111", "positions_angstrom": [[7.484, 8.54, 6.179], [7.099, 0.85, 6.168], [1.597, 6.34, 5.837], [5.485, 0.556, 11.856], [5.451, 4.438, 12.126], [8.288, 0.294, 11.486], [4.735, 9.194, 8.846], [1.887, 9.152, 11.594], [6.748, 2.186, 5.301], [0.422, 9.875, 11.406], [2.865, 2.581, 6.304], [6.34, 3.605, 7.412], [8.898, 7.745, 6.226], [1.711, 3.65, 5.867], [1.023, 4.974, 6.478], [5.766, 0.5, 7.067], [2.832, 5.132, 12.233], [8.098, 4.708, 11.978], [5.43, 6.338, 5.942], [4.28, 2.982, 5.664], [6.967, 2.535, 10.997], [6.027, 9.98, 8.318], [9.657, 0.68, 7.998], [9.949, 2.897, 11.476], [5.428, 6.012, 7.558], [2.886, 7.628, 7.794], [1.308, 4.886, 8.08], [3.919, 3.992, 11.792], [1.377, 6.266, 10.332], [9.919, 5.189, 6.286], [6.654, 0.335, 9.519], [0.191, 5.371, 12.488], [6.574, 5.019, 8.194], [10.076, 2.051, 8.792], [5.82, 3.424, 5.871], [1.571, 2.92, 10.087], [6.841, 0.926, 11.006], [3.652, 2.47, 12.391], [1.561, 6.119, 11.935], [6.456, 7.503, 5.513], [3.59, 1.224, 10.119], [9.944, 4.602, 9.656], [7.07, 8.876, 7.727], [1.755, 7.696, 12.397], [6.774, 4.129, 11.227], [6.586, 4.834, 9.782], [9.57, 4.175, 12.412], [3.9, 0.982, 11.713], [9.404, 9.767, 10.772], [3.097, 2.569, 7.903], [2.08, 8.963, 5.707], [1.762, 10.338, 6.538], [2.645, 7.499, 6.189], [8.332, 1.097, 7.187], [2.472, 10.2, 7.982], [7.482, 9.965, 5.367], [10.321, 6.966, 8.237], [2.51, 8.754, 10.161], [4.007, 6.961, 5.5], [0.472, 5.76, 9.136], [2.908, 10.282, 12.233], [2.395, 1.121, 5.783], [9.483, 10.066, 9.173], [3.912, 3.825, 10.154], [0.201, 0.15, 6.867], [9.241, 6.435, 7.116], [7.943, 5.784, 7.807], [10.487, 3.077, 9.954], [3.154, 8.936, 8.715], [8.846, 8.306, 11.183], [3.037, 2.626, 9.495], [5.884, 4.93, 5.215], [5.478, 4.164, 22.509], [5.48, 7.665, 22.503], [8.006, 0.671, 22.704], [0.261, 7.709, 20.394], [8.003, 7.669, 22.7], [4.222, 0.664, 24.087], [2.823, 2.364, 18.33], [9.471, 4.167, 24.099], [2.752, 7.661, 22.694], [3.585, 4.77, 15.217], [5.522, 5.864, 16.549], [0.231, 0.677, 22.505], [6.809, 2.0, 17.44], [9.241, 4.167, 18.835], [4.223, 4.162, 24.092], [7.468, 6.08, 15.764], [2.616, 5.685, 19.041], [5.512, 2.416, 24.466], [9.258, 8.598, 19.557], [0.227, 4.165, 22.516], [9.472, 7.668, 24.088], [8.012, 8.734, 17.994], [7.957, 5.84, 19.277], [3.072, 2.41, 24.521], [5.799, 0.184, 16.017], [9.436, 0.995, 18.551], [0.263, 9.419, 24.45], [4.559, 1.089, 18.074], [1.64, 9.415, 22.982], [0.23, 7.663, 22.505], [2.756, 0.668, 22.696], [3.073, 9.412, 24.508], [1.531, 5.936, 20.783], [0.267, 0.826, 20.292], [5.408, 4.081, 20.388], [6.686, 5.885, 20.941], [8.322, 5.923, 24.52], [9.475, 0.668, 24.09], [5.482, 0.675, 22.507], [1.636, 2.415, 22.995], [1.104, 9.468, 20.87], [5.511, 9.416, 24.454], [6.728, 4.255, 18.921], [6.888, 5.917, 22.992], [8.127, 2.527, 19.024], [8.003, 4.168, 22.712], [1.377, 2.417, 20.93], [3.073, 5.917, 24.518], [5.371, 7.803, 20.454], [6.89, 9.419, 22.991], [1.5, 7.448, 18.586], [8.414, 6.76, 17.533], [5.29, 0.477, 20.347], [6.709, 2.282, 20.66], [4.22, 7.662, 24.082], [1.635, 5.912, 22.994], [8.324, 9.418, 24.518], [0.095, 4.086, 20.407], [0.262, 5.919, 24.466], [6.888, 2.418, 22.997], [4.264, 5.916, 20.098], [4.18, 2.551, 20.129], [9.396, 2.417, 20.65], [4.179, 9.376, 20.191], [9.533, 5.991, 20.518], [6.643, 7.552, 19.006], [6.592, 9.485, 20.937], [4.804, 8.675, 14.762], [8.324, 2.417, 24.526], [5.511, 5.916, 24.459], [0.264, 2.414, 24.469], [2.752, 4.164, 22.71], [8.922, 3.811, 15.318], [3.036, 9.144, 17.362], [10.005, 8.443, 14.336], [8.268, 8.329, 13.097], [6.536, 10.298, 18.464], [4.151, 5.249, 16.456], [6.078, 9.249, 15.169], [5.913, 0.793, 17.413], [7.103, 9.719, 14.139], [2.235, 7.948, 17.229], [7.392, 4.03, 15.329], [1.549, 0.923, 18.789], [9.426, 5.195, 15.73], [1.136, 7.904, 16.116], [3.883, 4.415, 17.785], [1.586, 4.022, 18.964], [3.057, 6.557, 17.102], [6.86, 8.415, 16.255], [0.772, 10.359, 15.451], [9.555, 9.188, 16.735], [9.313, 2.662, 16.243], [0.308, 1.335, 16.84], [0.061, 9.031, 15.586], [7.505, 6.746, 14.029], [2.039, 2.399, 16.624], [9.45, 3.46, 13.895]]}, "run_times": ["melt and quench of 2 cells with the learned potential PET-MAD, 64 runs (170 atoms): 2,141 to 4,055 s each on 4 vCPUs (AMD EPYC, Intel Xeon).", "r²SCAN relaxation, 128 runs (170 atoms): 120 to 1,456 s each on 16 vCPUs (AMD EPYC, Intel Xeon).", "HSE06 single point, 4 runs (170 atoms): 403 to 1,291 s each on 16 vCPUs (AMD EPYC, Intel Xeon)."]}